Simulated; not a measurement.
{"formula": "AgCu2TaS4", "space_group": "I-42m", "property": "effective masses", "method": {"name": "r²SCAN without spin–orbit coupling or phonons, as the bare bands' conductivity masses, averaged over each edge's carriers at 300 K", "program": "The DFT code and BoltzTraP2 26.3.1"}, "notes": ["A carrier's mass is the harmonic mean over directions.", "The distance to the next band is the least at one k-point, among the states within 0.1 eV of the edge.", "Coordinates of k are in the reciprocal axes of the conventional cell.", "The remaining notes are on the crystal's structure and ground state.", "r²SCAN puts Cu's and Ag's filled d levels too high, so such a compound's gap is typically 0.6 to 1.1 eV too narrow, and can close."], "caution": "Some of these results are doubtful; see the notes after them.", "structure": {"cell": {"a": 5.538, "c": 10.499}, "sites": [["Ag", "2a", 0, 0, 0], ["Cu", "4d", 0, 0.5, 0.25], ["Ta", "2b", 0, 0, 0.5], ["S", "8i", 0.2318, 0.2318, 0.3657]], "relaxed_in": "r²SCAN", "starting_structure": "a calculated one from the Alexandria database"}, "values": {"electron_mass_mₑ": 0.56, "electron_masses_by_direction_mₑ": {"in the ab plane": 0.88, "along c": 0.32}, "electron_density_of_states_mass_mₑ": 0.59, "effective_density_of_conduction_states_at_300_K_per_cm3": 1.1e+19, "conduction_bottom_at": "zone-boundary point k = (0, 0, 1)", "distance_to_the_next_conduction_band_eV": 0.53, "hole_mass_mₑ": 0.83, "hole_masses_by_direction_mₑ": {"in the ab plane": 0.68, "along c": 1.5}, "hole_density_of_states_mass_mₑ": 1.3, "effective_density_of_valence_states_at_300_K_per_cm3": 3.7e+19, "valence_top_at": "zone-boundary point k = (0.5, 0.5, 0)", "distance_to_the_next_valence_band_eV": 0.0}, "ground_state": {"method": "r²SCAN", "program": "dft", "energy_above_hull_meV_per_atom": 48, "magnetic_order": "none"}, "notes_on_the_results": {"notes": ["The gap of these bands, 0.77 eV, is well under HSE06's with spin–orbit coupling, 1.49, so their edges may be other states than the real ones, or have other shapes."], "on_the_method": {"known_error": "These bands' gap is far from HSE06's, which our tests don't cover, and a light band's mass can then be off by a factor of two or more."}}, "run_times": {"this_property": ["r²SCAN single point with band energies (8 atoms, 147 k-points, bands at 46 k-points): 9 s on 4 vCPUs (AMD EPYC).", "r²SCAN single point with band energies, 4 runs (8 atoms, 147 k-points): from 11 s (bands at 179 k-points) to 18 s (bands at 320 k-points) on 16 vCPUs (AMD EPYC), summing to 65 s.", "BoltzTraP2, band interpolation and Boltzmann transport (8 atoms, 4 bands, 438 irreducible k-points): 5 s on 4 vCPUs (AMD EPYC).", "Together these used 18 vCPU-minutes."]}}